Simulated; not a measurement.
{"formula": "C6H16N2O7P2Zn", "space_group": "P-1", "property": "band gap", "method": {"name": "HSE06, without phonons or spin–orbit coupling, but for the values that name the coupling", "program": "dft"}, "notes": ["HSE06's band edges were sought on its k-mesh, at points where the ground state's bands lie at or near their edges, and where its own levels pointed to a narrower gap. So a place that symmetry doesn't fix is usually taken from those bands, and is only rough.", "Coordinates of k are in the reciprocal axes of the conventional cell."], "structure": {"cell": {"a": 8.307, "b": 8.695, "c": 8.796, "alpha": 64.4, "beta": 86.28, "gamma": 79.35}, "sites": [["N", "2i", 0.1413, 0.4713, 0.4019], ["N", "2i", 0.3514, 0.9731, 0.0943], ["H", "2i", 0.0211, 0.2842, 0.389], ["H", "2i", 0.0772, 0.2471, 0.5962], ["H", "2i", 0.0928, 0.5633, 0.2815], ["H", "2i", 0.1099, 0.93, 0.1391], ["H", "2i", 0.163, 0.9202, 0.6303], ["H", "2i", 0.1924, 0.4671, 0.6334], ["H", "2i", 0.1947, 0.9851, 0.2864], ["H", "2i", 0.2273, 0.6556, 0.4566], ["H", "2i", 0.2658, 0.947, 0.8887], ["H", "2i", 0.2958, 0.2926, 0.3339], ["H", "2i", 0.3202, 0.1518, 0.8405], ["H", "2i", 0.3239, 0.8372, 0.5895], ["H", "2i", 0.3621, 0.3084, 0.5153], ["H", "2i", 0.3897, 0.8373, 0.1702], ["H", "2i", 0.444, 0.1928, 0.0715], ["H", "2i", 0.4737, 0.0132, 0.2722], ["Zn", "2i", 0.2562, 0.5726, 0.9252], ["C", "2i", 0.026, 0.3447, 0.4742], ["C", "2i", 0.143, 0.5642, 0.5107], ["C", "2i", 0.1832, 0.0161, 0.1525], ["C", "2i", 0.3091, 0.3809, 0.3885], ["C", "2i", 0.3554, 0.012, 0.9117], ["C", "2i", 0.4765, 0.0528, 0.1363], ["P", "2i", 0.0755, 0.2399, 0.0468], ["P", "2i", 0.4467, 0.5251, 0.256], ["O", "2i", 0.0276, 0.2807, 0.8689], ["O", "2i", 0.0719, 0.7643, 0.8363], ["O", "2i", 0.1909, 0.3527, 0.0584], ["O", "2i", 0.2503, 0.9485, 0.5489], ["O", "2i", 0.3723, 0.6184, 0.0782], ["O", "2i", 0.3952, 0.6033, 0.7323], ["O", "2i", 0.4645, 0.6584, 0.3182]], "relaxed_in": "r²SCAN+rVV10", "starting_structure": "a measured one from the Crystallography Open Database"}, "values": {"band_gap_eV": 6.84, "gap_type": "indirect", "valence_top_at": "zone-boundary point k = (0.5, 0, −0.5)", "conduction_bottom_at": "Γ", "least_direct_gap_eV": 7.0, "least_direct_gap_at": "near k = (−0.17, 0.11, 0.12)", "band_gap_with_spin_orbit_eV": 6.84}, "ground_state": {"method": "r²SCAN+rVV10", "program": "dft", "energy_above_hull_meV_per_atom": 131, "band_gap_eV": 5.57, "magnetic_order": "none"}, "notes_on_the_results": {"notes": ["Spin–orbit coupling doesn't change the gap in r²SCAN on this structure, and so is taken not to change HSE06's."], "on_the_method": {"known_error": "In our tests on 19 crystals other than halides to which it gave over 6 eV, HSE06 missed the measured gap, mostly an edge of absorption, by 0.65 eV on average, and was usually too narrow."}}, "run_times": {"this_property": ["HSE06 single point with band energies (68 atoms, 12 k-points, bands at 7 k-points): 56 s on 16 vCPUs (AMD EPYC).", "r²SCAN single point, 2 runs (68 atoms): 12 s (3×3×3 k-mesh) and 30 s (80 k-points) on 16 vCPUs (AMD EPYC).", "r²SCAN single point with band energies, 3 runs (68 atoms, 3×3×3 k-mesh): from 24 s (bands at 30 k-points) to 44 s (bands at 107 k-points) on 16 vCPUs (AMD EPYC), summing to 93 s.", "r²SCAN+SOC single point with band energies (68 atoms, 3×3×3 k-mesh, with a search for the band edges over many further k-points): 46 s on 16 vCPUs (AMD EPYC).", "Together these used 63 vCPU-minutes.", "Of these, the runs added for a study of the band edges with spin–orbit coupling (methods run: r²SCAN, r²SCAN+SOC) used 48 vCPU-minutes.", "A calculation may also rest on runs that weren't added for it."]}}